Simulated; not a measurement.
{"formula": "V2AlC", "space_group": "P6_3/mmc", "property": "sound speeds, the Debye temperature, and rough estimates of the thermal conductivity", "method": {"name": "Christoffel's equation for sound, starting from the crystal as relaxed in PBEsol", "program": "dft", "run_in": "PBEsol", "by_quantity": ["Debye temperature, longitudinal speed of sound, transverse speed of sound: PBEsol, from the elastic constants"], "in_general": "The elastic constants, from strained cells in the ground state's own method, give the speeds and the Debye temperature. Cahill's model gives the conductivity of a glass, and Slack's formula a rough one for the crystal, with no scattering calculated and the anharmonicity guessed from Poisson's ratio. In our test on 51 measured crystals, with r²SCAN's elastic constants, Slack's was typically off by a factor of 2.6, either way. The ground state's own program gives the stresses. Our own scripts fit the elastic constants to them, and apply the published formulas."}, "values": {"longitudinal_sound_speed_of_a_polycrystal_in_km/s": 8.63, "shear_sound_speed_of_a_polycrystal_in_km/s": 5.32, "Debye_mean_of_the_sound_speeds_in_km/s": 5.86, "highest_sound_speed_in_any_direction_in_km/s": 8.82, "lowest_sound_speed_in_any_direction_in_km/s": 4.91, "acoustic_impedance_of_a_polycrystal_in_MRayl": 43.2, "Debye_temperature_from_the_elastic_constants_in_K": 769, "least_lattice_thermal_conductivity_at_300_K_by_Cahill's_model_in_W/(m_K)": 1.49, "lattice_thermal_conductivity_at_300_K_by_Slack's_formula_in_W/(m_K)": null}, "structure": {"cell": {"a": 2.878, "c": 13.022}, "sites": [["V", "4f", "1/3", "2/3", 0.5853], ["Al", "2c", "1/3", "2/3", 0.25], ["C", "2a", 0, 0, 0]], "relaxed_in": "PBEsol", "starting_structure": "a calculated one from the Materials Project"}, "notes_on_the_results": {"notes": ["Sound, from the elastic constants by the DFT code's PBEsol: in a polycrystal 8.63 km/s lengthwise and 5.32 in shear, from a bulk modulus of 184 GPa, a shear modulus of 142 GPa and a density of 5.01 g/cm³. Its acoustic impedance is 43.2 MRayl.", "The three waves' speeds in km/s are 8.49, 5.63 and 5.31 along a; 8.25, 5.63 and 5.63 along c. Over all directions they range from 4.91 to 8.82.", "Debye temperature: 769 K, from a mean speed of 5.86 km/s, which is over the single crystal's directions and weights the slowest waves most.", "Cahill's model gives 1.49 W/(m K) at 300 K for the conductivity that its lattice would have as a glass, which is roughly the least that it could have.", "In PBEsol it is a metal, whose electrons carry and scatter heat, so Slack's estimate is left out."]}, "run_times": {"this_calculation": ["PBEsol relaxation in a fixed cell for the elastic constants, 4 runs (8 atoms, 3,174 k-points): from 7 s (3 steps) to 1.9 min (4 steps) on 16 vCPUs, summing to 3.1 min."]}}